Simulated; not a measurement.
{"formula": "Y4Pd12Cu", "space_group": "Im-3m", "property": "electric field gradients and quadrupole couplings", "method": {"name": "r²SCAN", "program": "our DFT code", "known_error": "In our tests on 74 crystals, 83 quadrupole couplings of various elements lay typically 10% from the measured ones, and within 25% four times in five, though small ones can be far off."}, "notes": ["The gradients are for atoms at rest. Vzz is the tensor's principal value of largest size. A coupling is the size of eQVzz/h, for the isotope's tabulated quadrupole moment Q (Stone, IAEA, INDC(NDS)-0833, 2021). A site's number counts its element's sites in the structure's order."], "caution": "Some of these results are doubtful; see the notes after them.", "values": {"sites": {"Y": {"Vzz_1e21_V_per_m2": 0.55, "asymmetry": 0.0}, "Pd1": {"Vzz_1e21_V_per_m2": -9.8, "asymmetry": 0.0, "Vzz_axis": "along ⟨100⟩", "isotope": "105Pd", "quadrupole_coupling_size_MHz": 156, "highest_NQR_line_MHz": 46.9}, "Pd2": {"Vzz_1e21_V_per_m2": -8.03, "asymmetry": 0.0, "Vzz_axis": "along ⟨100⟩ (towards a neighbouring Cu)", "isotope": "105Pd", "quadrupole_coupling_size_MHz": 128, "highest_NQR_line_MHz": 38.5}, "Cu": {"Vzz_1e21_V_per_m2": 0.0}}}, "structure": {"cell": {"a": 8.375}, "sites": [["Y", "8c", 0.25, 0.25, 0.25], ["Pd", "12d", 0.25, 0, 0.5], ["Pd", "12e", 0.2877, 0, 0], ["Cu", "2a", 0, 0, 0]], "relaxed_in": "r²SCAN", "starting_structure": "a calculated one from the Alexandria database"}, "ground_state": {"method": "r²SCAN", "program": "our DFT code", "energy_above_hull_meV_per_atom": 29, "magnetic_order": "none"}, "notes_on_the_results": {"notes": ["By Löwdin's projections, Pd1's d orbitals hold 9.38 electrons, and dxy + dx²−y² − (dxz + dyz)/2 − dz² is +0.01, with z along the axis of Vzz; Pd2's d orbitals hold 9.41 electrons, and dxy + dx²−y² − (dxz + dyz)/2 − dz² is 0.00, with z along the axis of Vzz. These counts move charge from anions to cations, so they compare only between sites with like neighbours, and to about 0.03 electron. A positive imbalance makes Vzz more positive, but uneven p orbitals, which aren't counted, often outweigh it.", "The gradient at Pd1 and Pd2 is what is left of large parts that cancel. In our repeats of gradients over 0.3 × 10²¹ V/m² that passed our other checks, our DFT code's and VASP's sizes differed by over a quarter at 3 of 36 sites of Pd and 12 of 55 of Pt.", "At Y, a coarser mesh of k-points may change the gradient by up to a quarter, or by 0.04 × 10²¹ V/m² where it is small."]}, "run_times": {"this_property": ["Our DFT code, r²SCAN single point with electric field gradients (17 atoms, 9×9×9 k-mesh): 14 s on 16 vCPUs (Intel Xeon).", "Our DFT code, r²SCAN single point with electric field gradients (17 atoms, 7×7×7 k-mesh): 32 s on 4 vCPUs (Intel Xeon).", "Our DFT code, r²SCAN single point (17 atoms, 7×7×7 k-mesh): 41 s on 4 vCPUs (Intel Xeon).", "Together these used 8.6 vCPU-minutes."]}}